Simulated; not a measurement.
{"formula": "Tl2Mg2USe6", "space_group": "C2/m", "property": "Bader charges", "method": {"name": "r²SCAN+rVV10, with Bader's analysis of the density", "program": "our DFT code", "known_error": "In our tests on over 100 crystals, our DFT code's and VASP's mean charges of an element differed by 0.01 e in the median, and by about 0.3 e at most, in perchlorates, where our DFT code's match a calculation with all the electrons."}, "notes": ["A Bader charge is not an oxidation state: in a salt it's usually smaller, and in an alloy it also counts how the atoms share the space.", "Our own script averages the atoms' charges, and gives any maximum of the density on a bond between two like atoms of a non-metal or metalloid to those atoms.", "The values leave out spin–orbit coupling.", "The remaining notes are on the crystal's structure and ground state.", "Without spin–orbit coupling, a narrow gap in r²SCAN+rVV10 of a compound of Sb, Te, Hg or Tl can be too wide as well as too narrow.", "With spin–orbit coupling a gap in r²SCAN+rVV10 is usually too narrow, so it needn't be nearer the real one than the gap without."], "values": {"mean_charges_e": {"Tl": 0.6, "Mg": 1.68, "U": 1.99, "Se": -1.09}, "mean_basin_volumes_Å3": {"Tl": 30.8, "Mg": 6.2, "U": 18.6, "Se": 34.5}}, "structure": {"cell": {"a": 6.725, "b": 11.76, "c": 8.052, "beta": 106.69}, "sites": [["Tl", "4g", 0, 0.1664, 0], ["Mg", "4h", 0, 0.3298, 0.5], ["U", "2c", 0, 0, 0.5], ["Se", "4i", 0.2608, 0, 0.3001], ["Se", "8j", 0.2331, 0.1622, 0.7003]], "relaxed_in": "r²SCAN+rVV10", "starting_structure": "a calculated one from the Alexandria database"}, "ground_state": {"method": "r²SCAN+rVV10", "program": "our DFT code", "energy_above_hull_meV_per_atom": 60, "magnetic_order": "none"}, "run_times": {"this_property": ["Our DFT code, r²SCAN+rVV10 single point with Bader charges (11 atoms, 180 k-points): 30 s on 16 vCPUs (Intel Xeon)."]}}